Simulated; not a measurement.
{"formula": "Ni9InSi2", "space_group": "P4/mmm", "property": "optical response and colour of a metal", "method": {"name": "r²SCAN", "program": "dft", "known_error": "In our tests on 21 metals, its reflectance near 633 nm missed the measured one by 4 percentage points in the median, but by 19 to 28 in copper, TiN and AuAl₂, and in an earlier test by 38 in VN."}, "notes": ["The spectrum is that of independent particles, without local fields or spin–orbit coupling. The free electrons' damping isn't calculated, but taken as 0.1 eV. The transitions between bands are smeared by 0.1 eV, and their lifetimes, which would smooth peaks and dips, are left out.", "A reflectance is a flat surface's at normal incidence, and the colour is that of its mirror reflection in daylight. They and ε are means over polarisations. The film is free-standing and has that mean ε, and the sunlight is AM1.5G. The sphere is far smaller than the wavelength, and a value for a range is a mean over photon energy.", "These are the figures of the magnetic order that is given, and can change much with that order. The plasma energy and colour can be far off if the moments are false.", "The lowest plasmon is taken as the first energy at which ε₁ rises through zero with an ε₂ under 2, or under 5 if that zero is sharp. The strongest peak of energy loss can lie far higher. Over 8 eV ε₁ often grazes zero, so the plasmon can be many eV wide, and another zero could have counted. Its energy hasn't been tested against measurement."], "caution": "The crystal's structure or ground state is in some doubt; see the notes after the results.", "structure": {"cell": {"a": 3.551, "c": 10.601}, "sites": [["Ni", "1a", 0, 0, 0], ["Ni", "2e", 0, 0.5, 0.5], ["Ni", "2g", 0, 0, 0.3425], ["Ni", "4i", 0, 0.5, 0.1854], ["In", "1c", 0.5, 0.5, 0], ["Si", "2h", 0.5, 0.5, 0.3382]], "relaxed_in": "r²SCAN", "starting_structure": "a guess, made by putting other elements into a known structure and scaling its cell"}, "values": {"unscreened_plasma_energy_of_free_electrons_eV": 2.5, "least_unscreened_plasma_energy_over_polarisations_eV": 2.07, "polarisation_of_plasmon_and_onset": "across c", "lowest_plasmon_eV": 18.33, "interband_onset_eV": null, "reflectance_percent": {"450 nm": 59, "550 nm": 67, "633 nm": 69, "650 nm": 69}, "permittivity_at_633_nm": {"ε1": -14, "ε2": 25}, "interband_ε2": {"0.5 eV": 47, "0.75 eV": 67, "1 eV": 73, "1.25 eV": 64, "1.5 eV": 46, "2 eV": 24, "3 eV": 9.1, "5 eV": 8.3}, "plasmonic_quality_−ε1/ε2_at_633_nm": 0.54, "colour_CIELAB": {"L*": 86, "a*": -2, "b*": 7, "C*": 7}, "sunlight_absorbed_by_an_opaque_piece_percent": 33, "daylight_through_a_10_nm_film_percent": 21, "width_of_hyperbolic_range_eV": 0.0, "absorption_of_a_small_sphere_in_water_um2_per_um3": {"400 to 700 nm": 18, "700 to 1350 nm": 2.7}, "mean_interband_ε2_from_800_to_2500_nm": 62}, "ground_state": {"method": "r²SCAN", "program": "dft", "energy_above_hull_meV_per_atom": 34, "magnetic_order": "ferromagnetic", "kind_of_order_is_decided_in_this_method": false}, "notes_on_the_results": {"notes": ["The free electrons' plasma energy is 2.50 eV (2.7 across c and 2.1 along c). The plasmon is given for light polarised across c, where the crystal conducts best. That polarisation's ε₁ first rises through zero at 0.32 eV, but with an ε₂ of 53 that is too damped to count as a plasmon. The lowest zero that is sharp, or has little loss, is the plasmon at 18.33 eV.", "Up to 8 eV, the mean ε₂ of the transitions between bands has local peaks of 73 at 1.0 eV and 8.6 at 4.4 eV. For light polarised across c, the ε₂ of the transitions between bands is already over 1 at 0.3 eV, the lowest energy that is looked at, so no onset is given. A clear window, in which it stays under 1 just above the plasmon, is looked for only where the plasmon lies under 5 eV.", "Between 0.5 and 5 eV, a small sphere of it in water absorbs with its most prominent peak at 3.77 eV, where its cross-section for each volume is 49 μm² per μm³ and ε is −0.54 + 6.4i for the polarisation that absorbs most. The sphere's plasmon needs ε₁ near −3.5 and a small ε₂.", "From 1.17 eV to 1.29 eV, ε₁ is negative for one polarisation and positive for another. But to count as hyperbolic it has to be larger in size than ε₂ in both, and no such range is 0.05 eV wide. Within that stretch it comes nearest at 1.22 eV, where ε is −5.5 + 68i across c and 5.6 + 64i along c.", "The remaining notes are on the crystal's structure and ground state.", "The magnetic order is undecided, since the lowest states are too close to rank with confidence. DFT often gives a metal weak moments that the real one lacks, so this one's may not be real."]}, "run_times": {"this_property": ["r²SCAN single point with independent-particle optics (12 atoms, 784 k-points, 196-point k-mesh for the optics, 186 bands, k·p interpolation between the k-points, spin-polarised): 64 s on 16 vCPUs (AMD EPYC)."]}}